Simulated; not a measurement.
{"property": "adsorption energy", "adsorbate": "Hhfac", "adsorbate_name": "hexafluoroacetylacetone (enol)", "adsorbate_formula": "C5H2F6O2", "surface": "bare TiN(100)", "series": ["Adsorption of the β-diketones on bare TiN(100), changing the end groups", "Adsorption of Hhfac on the bare (100) faces of cubic nitrides and carbides, changing the compound", "Adsorption of Hhfac on the metals, nitrides and oxides that meet in selective deposition, changing the surface"], "definition": "The energy of the slab with one adsorbate, less those of the relaxed clean slab and the free adsorbate, so that a negative one means binding. It has no zero-point, thermal or spin–orbit term.", "method": "Plane-wave PAW DFT in our DFT code, with a dipole correction and Gaussian smearing of 0.2 eV, extrapolated to none. r²SCAN+rVV10 relaxed the slabs at a cutoff of 570 eV with a shifted 2×2 mesh, and their energies are single points with a Γ-centred 3×3 mesh. rev-vdW-DF2 and vdW-DF2 each relaxed the lowest structure and its references again, with no search of its own (so a looser form may be lower in it) and with the slab scaled to its own lattice, at 510 eV (570 for vdW-DF2). VASP 6.6.1 repeated the main single points at 600 eV, from two starts of the spins and with a free moment. Its slabs had real-space projectors, and each of their starts began with a rough run in RPBE. In at least one of VASP's single points the second start didn't finish, so the first was taken. The free adsorbate is in a box, at Γ with 0.01 eV of smearing, relaxed from a conformer that the learned potential OrbMol chose. Our DFT code's cutoffs are the middle of a smooth edge, and its single points have its search for lower electronic states. The slab's runs have no spin.", "slab": "The slab was cut from the bulk crystal, with 4 atomic layers. The lowest 2 are held at the bulk's places. Its cell has 52 Ti and 52 N, and one adsorbate on one side, which is 0.86 per nm².", "search": "The learned potential PET-MAD with D3 and another learned potential proposed poses from 240 starts and 72 further moves. DFT took a few steps in 13 trials, and went on to relax 5. The search was for the whole molecule, and didn't look for its reactions, whose products may lie much lower. Starts were put in contact, so a barrier may lie between the gas and a structure here.", "known_errors": "Against 5 measured energies of small molecules on RuO₂, IrO₂ and TiN, r²SCAN+rVV10 failed our check. It missed them by 0.47 eV on average (41% of their mean), mostly binding too strongly. The other methods' errors in the energies were 31% in rev-vdW-DF2, 17% in vdW-DF2 and 36% in RPBE. None of those adsorbates had F. Against the RPA on its own structures, on Cu, Ru, Mo and TiN, r²SCAN+rVV10 bound molecules more strongly by 0.42 eV on average (44%, in 38 cases), and atoms and radicals by 0.45 eV (12%, in 17). rev-vdW-DF2 did so by 21% and 13%. In 70 random cases, two searches that were at least as thorough as this one differed by over 0.05 eV in five (by up to 1.2 eV, or about 50%), and in a sixth only one of them found a minimum with the molecule whole. So a lower structure is missed in a few per cent or more. In 25 cases, 1.3 to 2 times the area moved the energy by 0.02 eV on average (1%), and 0.19 at most. On ten metallic faces two more held layers moved CO's and O's energies by 0.06 eV on average (2%), and by 0.13 at most. ", "adsorption_energy_eV": {"r²SCAN+rVV10": -3.35, "rev-vdW-DF2": -2.71, "vdW-DF2": -2.59, "r²SCAN+rVV10 in VASP": -3.38}, "agreement": "The 3 functionals agree on the sign. They span 0.76 eV, or 23% of r²SCAN+rVV10's value.", "lower_product_from_another_start": {"about": "So in r²SCAN+rVV10 the whole adsorbate is at best metastable. The barrier to this wasn't calculated and may be high, and other products may lie lower.", "binding": "It is split into C5H2F5O2 (bonded to the surface's Ti) and F (bonded to the surface's Ti). Within the adsorbate 1 C–F bond opened.", "energy_from_the_same_zero_eV": {"r²SCAN+rVV10": -4.2, "rev-vdW-DF2": -3.59, "vdW-DF2": -4.11}}, "log10_of_the_desorption_rate_per_s": {"about": "Only an estimate, which takes the binding energy for the barrier. Its prefactor of 1e16 per second is assumed, and could be off by two or three powers of ten. Each 0.1 eV of error in the energy is about another, and r²SCAN+rVV10 mostly binds too strongly, so the true rate is probably higher, and may lie outside the range. A reaction may come first.", "150 °C": {"r²SCAN+rVV10": -24, "range_over_the_functionals": [-24, -15]}, "300 °C": {"r²SCAN+rVV10": -13, "range_over_the_functionals": [-13, -7]}}, "in_r²SCAN+rVV10": {"geometry": {"about": "A bond here is a distance within 0.4 Å of the sum of two covalent radii, or 0.3 Å with H.", "binding": "2 of its O are each bonded to 1 Ti of the surface; 1 of its C is bonded to 1 Ti of the surface.", "bonds_to_the_surface": {"adsorbate O (which had bonds to 1 C) to surface Ti (which had 5 N among its neighbours)": {"ang": [2.01], "bond_index_ICOBI": [0.54]}, "adsorbate O (which had bonds to 1 C and 1 H) to surface Ti (which had 5 N among its neighbours)": {"ang": [2.21], "bond_index_ICOBI": [0.29]}, "adsorbate C (which had bonds to 2 C and 1 O) to surface Ti (which had 5 N among its neighbours)": {"ang": [2.33], "bond_index_ICOBI": [0.44]}}, "height_of_its_lowest_O_over_the_outermost_N_and_Ti_ang": 2.09, "its_most_changed_bonds_free_and_adsorbed_ang": {"C–O": [[1.307, 1.47], [1.233, 1.337]], "C–C": [[1.363, 1.464], [1.428, 1.369], [1.541, 1.517], [1.518, 1.502]], "O–H": [[1.011, 0.978]]}, "largest_move_in_the_slab_but_for_H_ang": {"Ti": 0.21}, "shortest_distance_to_its_periodic_images_ang": 5.79}, "parts_of_the_energy_eV": {"straining_the_slab": 0.92, "straining_the_adsorbate": 2.52, "between_its_periodic_images_without_the_slab": -0.01, "joining_the_two_in_those_shapes": -6.78}, "rVV10's_term_within_the_whole_eV": -0.7, "bader_charges_e": {"net_on_the_adsorbate's_atoms": -1.39, "at_its_closest_bonds_before_and_after": {"adsorbate O (which had bonds to 1 C)": [-1.15, -1.22], "adsorbate O (which had bonds to 1 C and 1 H)": [-1.16, -1.15], "adsorbate C (which had bonds to 2 C and 1 O)": [0.7, 0.22], "surface Ti (which had 5 N among its neighbours)": [1.84, 2.01]}}, "dipole_of_the_free_adsorbate_debye": 0.79, "work_function_clean_and_covered_eV": [2.78, 4.09], "d_band_centre_of_the_clean_site_from_the_fermi_level_eV": {"Ti": 0.83}, "other_relaxed_structures": [{"binding": "2 of its O are each bonded to 1 Ti of the surface; 1 of its C is bonded to 1 Ti of the surface; 2 of its F are each bonded to 1 Ti of the surface.", "closest_bonds": ["adsorbate O (which had bonds to 1 C) to surface Ti (which had 5 N among its neighbours), 1.97 Å", "adsorbate C (which had bonds to 2 C and 1 O) to surface Ti (which had 5 N among its neighbours), 2.32 Å"], "energy_from_the_same_zero_eV": -3.09}], "structure": {"about": "In Å, from the slab's nearest atom, with z along the outward normal.", "cell_ang": [[10.77, 0.0, 0.0], [0.0, 10.77, 0.0], [0.0, 0.0, 27.0]], "adsorbate": ["O -0.40 0.13 1.96", "C -1.48 0.80 2.39", "C -2.76 0.32 2.45", "C -3.22 -1.02 2.06", "O -2.12 -1.99 1.98", "C -4.22 -1.57 3.03", "F -5.27 -0.72 3.16", "F -3.74 -1.79 4.27", "F -4.74 -2.76 2.63", "C -1.17 2.07 3.15", "F -0.27 2.89 2.52", "F -2.25 2.83 3.38", "F -0.61 1.79 4.34", "H -3.50 0.96 2.90", "H -1.32 -1.51 2.28"], "nearest_atoms_of_the_slab": ["Ti 0.00 0.00 0.00", "Ti -1.67 -2.50 -0.12", "Ti -4.12 -0.83 -0.08", "N -2.06 -0.40 -0.24", "N -0.41 2.08 -0.14", "N -3.73 -2.92 -0.13", "Ti -2.49 1.65 -0.17", "N 0.42 -2.08 -0.05", "Ti -0.83 4.14 -0.20", "Ti -5.79 -3.31 -0.19", "N -4.56 1.24 -0.06", "N 2.08 0.41 -0.07", "Ti 1.66 2.48 -0.21", "N -6.20 -1.25 -0.06", "N -1.24 -4.56 -0.06", "N 1.25 4.55 -0.06", "N -2.90 3.72 -0.06", "N -5.38 -5.39 -0.06", "Ti -3.31 -4.98 -0.21"]}}, "as_the_other_functionals_relaxed_it": {"rev-vdW-DF2": {"lattice_longer_by_percent": 0.1, "bond_from_its_O_to_Ti_ang": 2.02}, "vdW-DF2": {"lattice_longer_by_percent": 2.5, "bond_from_its_O_to_Ti_ang": 1.99}}, "orbital_levels_from_the_vacuum_eV": {"about": "An empty level within 1.2 eV of the vacuum is left out.", "r²SCAN+rVV10": {"free_adsorbate": {"highest_filled": -7.6, "lowest_empty": -3.84}}}, "runs_below": "They are those on the slab with its adsorbate, and any that ran out of memory. The references' had like inputs, and are left out with their warnings. The first steps were stopped after six on purpose, which our DFT code can call a failure.", "run_times": ["relaxations with a learned potential, and not DFT, 2 runs (119 atoms): 4 to 51 s each on one shared H100.", "anneals by molecular dynamics, and relaxations with a learned potential, and not DFT (119 atoms): 45 s on one shared H100.", "search for poses with the learned potential PET-MAD-S 1.6.0 and D3 (119 atoms): 1,688 s on 16 vCPUs (AMD EPYC).", "r²SCAN+rVV10 first steps from several poses in our DFT code, 4 runs (119 atoms): 608 to 1,217 s each on 8 vCPUs (AMD EPYC, Intel Xeon).", "r²SCAN+rVV10 relaxation in our DFT code, 5 runs (119 atoms): 105 to 407 s each on 8 vCPUs (AMD EPYC, Intel Xeon).", "r²SCAN+rVV10 single point in our DFT code, 4 runs (119 atoms): 197 to 326 s each on 16 vCPUs (AMD EPYC).", "run in our DFT code that needed more memory: 362 s on 8 vCPUs (AMD EPYC).", "rev-vdW-DF2 relaxation in our DFT code, 2 runs (119 atoms): 223 to 245 s each on 8 vCPUs (Intel Xeon).", "rev-vdW-DF2 single point in our DFT code, 2 runs (119 atoms): 59 to 90 s each on 16 vCPUs (AMD EPYC).", "vdW-DF2 relaxation in our DFT code, 2 runs (119 atoms): 255 to 279 s each on 8 vCPUs (AMD EPYC).", "vdW-DF2 single point in our DFT code, 2 runs (119 atoms): 73 to 75 s each on 16 vCPUs (AMD EPYC)."]}